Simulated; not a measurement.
{"formula": "Zr2NiZn16", "space_group": "R3m", "property": "relaxed structure and formation energy", "method": {"name": "r²SCAN", "program": "dft", "known_error": "On alloys and other crystals with few anions or none in our tests, it missed measured formation enthalpies by 0.05 eV per atom and volumes by 1.5% on average. Its competing phases and elements may have used any of our builds. Put on one zero, their energies agreed within 0.13 meV per atom in nine of ten, but about one magnetic run in fifty ended in another state."}, "notes": ["A learned potential took the relaxation's first steps, and DFT finished it. No distortion of lower symmetry was looked for, except any that an order of spins or orbitals brings, so the crystal may be unstable against one.", "The hull is built from a list of measured and predicted phases of these elements, in the same method. Most of those were relaxed by a learned potential and then loosely by DFT, which in a few left the potential's cell as it was.", "In our tests the cohesive energies of 22 transition metals missed by 0.4 eV per atom on average, and a compound carries its elements' errors in proportion.", "The states at the Fermi level are averaged over about 0.1 eV.", "A label such as Zr1 counts that element's sites, in the structure's order.", "The formation energy is relative to ω-Zr (lower in r²SCAN than its usual form), ferromagnetic fcc Ni and hcp Zn.", "Our list of phases has no other structure of this formula, so none was compared."], "structure": {"cell": {"a": 8.65, "c": 12.718}, "sites": [["Zr", "3a", 0, 0, 0], ["Zr", "3a", 0, 0, 0.3366], ["Ni", "3a", 0, 0, 0.5625], ["Zn", "3a", 0, 0, 0.7631], ["Zn", "9b", 0.1626, 0.8374, 0.498], ["Zn", "9b", 0.1641, 0.8359, 0.1486], ["Zn", "9b", 0.173, 0.827, 0.8483], ["Zn", "18c", 0.0387, 0.3718, 0.3306]], "relaxed_in": "r²SCAN", "before_relaxation": {"source": "a calculated one from the Alexandria database", "space_group": "R3m", "cell": {"a": 8.767, "c": 12.936}, "sites": [["Zr", "3a", 0, 0, 0], ["Zr", "3a", 0, 0, 0.3404], ["Ni", "3a", 0, 0, 0.5629], ["Zn", "3a", 0, 0, 0.7642], ["Zn", "9b", 0.1633, 0.8367, 0.4999], ["Zn", "9b", 0.1646, 0.8354, 0.1484], ["Zn", "9b", 0.1746, 0.8254, 0.8511], ["Zn", "18c", 0.0383, 0.3713, 0.3321]]}}, "values": {"formation_energy_eV_per_atom": -0.201, "energy_above_hull_meV_per_atom": 32, "cohesive_energy_eV_per_atom": 2.28, "band_gap_eV": 0.0, "states_at_fermi_level_per_eV_per_atom": 0.29, "unenhanced_sommerfeld_coefficient_mJ_per_K2_per_mol_of_atoms": 0.69, "density_g_per_cm3": 7.78, "volume_Å3_per_atom": 14.46, "magnetic_order": "none", "dimensions_of_bonding": 3, "is_polar": true, "nearest_neighbours_Å": {"Zn–Zn": 2.47, "Ni–Zn": 2.55, "Zr–Ni": 2.87, "Zr–Zn": 3.01}, "neighbours": {"Zr1": "19 Zn at 3.01 to 3.34 Å", "Zr2": "1 Ni at 2.87 Å and 18 Zn at 3.06 to 3.43 Å", "Ni": "13 Zn at 2.55 to 2.86 Å and 1 Zr at 2.87 Å", "Zn1": "1 Ni at 2.55 Å, 12 Zn (3 at 2.70, 3 at 2.81 and 6 at 2.84 Å) and 1 Zr at 3.01 Å", "Zn2": "9 Zn at 2.48 to 2.70 Å, 1 Ni at 2.57 Å and 2 Zr at 3.19 and 3.34 Å [icosahedron]", "Zn3": "8 Zn at 2.47 to 2.66 Å, 1 Ni at 2.73 Å and 3 Zr (1 at 3.10, 1 at 3.14 and 1 at 3.43 Å)", "Zn4": "9 Zn at 2.47 to 2.81 Å and 3 Zr (1 at 3.11, 1 at 3.23 and 1 at 3.33 Å)", "Zn5": "9 Zn at 2.48 to 2.84 Å, 1 Ni at 2.86 Å and 2 Zr at 3.06 and 3.07 Å [distorted icosahedron]"}, "lowest_mixture_of_other_formulas": [{"formula": "ZrNi2Zn20", "space_group": "Fd-3m", "share_of_atoms": 0.605, "formation_energy_eV_per_atom": -0.199, "structure_is_from": "the Materials Project"}, {"formula": "ZrZn4", "space_group": "Fm-3m", "share_of_atoms": 0.395, "formation_energy_eV_per_atom": -0.284, "structure_is_by_analogy": true}], "energy_above_that_mixture_meV_per_atom": 32}, "notes_on_the_results": {"notes": ["No lower state came from starting with parallel or opposed spins."]}, "run_times": {"relaxation_and_ground_state": ["The learned potential PET-OMat, first guess at the structure, which DFT may not use (19 atoms): 8 s on 4 vCPUs (Intel Xeon).", "r²SCAN single point, 6 runs (19 atoms): from 32 s (128 k-points, light settings) to 1.8 min (112 k-points, spin-polarised, light settings) on 4 vCPUs (Intel Xeon), summing to 6.1 min.", "r²SCAN single point, 3 runs: from 20 s (19 atoms, 400 k-points) to 1.9 min (38 atoms, 64 k-points, spin-polarised, light settings) on 16 vCPUs (Intel Xeon), summing to 2.6 min.", "r²SCAN relaxation (19 atoms, 175 k-points, 5 steps): 19 s on 16 vCPUs (AMD EPYC).", "r²SCAN single point with band energies (19 atoms, 175 k-points, bands at 98 k-points): 27 s on 16 vCPUs (Intel Xeon).", "Together these used 79 vCPU-minutes."]}}